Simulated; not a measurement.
{"formula": "Cs2In3", "space_group": "I4/mmm", "property": "Seebeck coefficient against doping and temperature", "of": {"carriers": "holes"}, "method": {"name": "Boltzmann equation at a constant relaxation time, on r²SCAN's bands with spin–orbit coupling", "program": "The DFT code and BoltzTraP2 26.3.1", "known_error": "In our tests on six undoped semimetals at 300 K, it had the wrong sign in four, and missed the measured coefficients by 9 to 177 μV/K. In later tests with the DFT code on ScAs and WSi₂, whose bands overlap by over 1 eV, it had the right signs, and missed their small coefficients by up to 7 μV/K. In our tests on 18 doped crystals with gaps under 1 eV in r²SCAN, it missed 76 measured coefficients by 24 μV/K in the median, and nine in ten by under 100."}, "notes": ["BoltzTraP2 interpolated the bands from 196 k-points that symmetry leaves distinct, and misses further points near the edges by about 1 meV.", "The undoped values hang on the gap, and the coefficient above all on the assumption that electrons and holes have the same relaxation time.", "Each mass is that of one parabolic band with as many holes and the same conductivity or Seebeck coefficient. Those are of the holes alone, and count the undoped crystal's own among them.", "The values without an axis are for grains of all orientations side by side.", "While one sign of carrier conducts, the coefficient depends on how the relaxation time changes with energy, and not on its length. The second set of values has scattering in proportion to the density of states, which in doped crystals missed measurements by more, nearly always falling short, and sometimes had the wrong sign.", "Doping only moves the Fermi level in the static crystal's bands, which is crude at 10²¹ per cm³. Phonon drag and polarons are left out, and whether the crystal can be so doped or so heated isn't calculated."], "caution": "Some of these results are doubtful; see the notes after them.", "structure": {"cell": {"a": 6.97, "c": 16.777}, "sites": [["Cs", "4d", 0, 0.5, 0.25], ["Cs", "4e", 0, 0, 0.3881], ["In", "4e", 0, 0, 0.1392], ["In", "8i", 0.2949, 0, 0]], "relaxed_in": "r²SCAN", "starting_structure": "a calculated one from the Materials Project"}, "values": {"net_doping_per_cm3": [1e+18, 1e+19, 1e+20, 1e+21], "seebeck_coefficient_microvolt_per_K": {"300 K": [-83, -60, 90, 19], "600 K": [-76, -68, 43, 46], "900 K": [-74, -70, -6, 75]}, "seebeck_coefficient_with_scattering_by_density_of_states_microvolt_per_K": {"300 K": [-103, -119, -21, -5], "600 K": [-78, -85, -97, -7], "900 K": [-65, -68, -87, -14]}, "seebeck_coefficient_by_axis_microvolt_per_K": {"a": {"300 K": [-88, -68, 91, 16], "600 K": [-75, -68, 39, 42], "900 K": [-68, -63, -5, 73]}, "c": {"300 K": [107, 141, 82, 38], "600 K": [-85, -54, 98, 73], "900 K": [-159, -148, -16, 95]}}, "conductivity_over_relaxation_time_1e18_per_ohm_m_s": {"300 K": [3.5, 3.0, 4.6, 23], "600 K": [6.8, 6.5, 5.9, 23], "900 K": [10, 9.7, 8.5, 22]}, "conductivity_over_relaxation_time_by_axis_1e18_per_ohm_m_s": {"a": {"300 K": [5.1, 4.3, 6.3, 31], "600 K": [9.8, 9.3, 8.3, 31], "900 K": [14, 14, 12, 30]}, "c": {"300 K": [0.27, 0.34, 1.2, 7.3], "600 K": [0.87, 0.84, 1.2, 7.2], "900 K": [2.2, 2.1, 1.8, 6.9]}}, "undoped_seebeck_coefficient_microvolt_per_K": {"300 K": -84, "600 K": -77, "900 K": -75}, "undoped_seebeck_coefficient_with_scattering_by_density_of_states_microvolt_per_K": {"300 K": -101, "600 K": -78, "900 K": -65}, "undoped_seebeck_coefficient_by_axis_microvolt_per_K": {"a": {"300 K": -89, "600 K": -76, "900 K": -68}, "c": {"300 K": 100, "600 K": -89, "900 K": -160}}, "undoped_conductivity_over_relaxation_time_1e18_per_ohm_m_s": {"300 K": 3.6, "600 K": 6.9, "900 K": 10}, "undoped_conductivity_over_relaxation_time_by_axis_1e18_per_ohm_m_s": {"a": {"300 K": 5.2, "600 K": 9.9, "900 K": 14}, "c": {"300 K": 0.26, "600 K": 0.87, "900 K": 2.2}}, "undoped_carriers_of_each_sign_per_cm3": {"300 K": 1e+19, "600 K": 2.9e+19, "900 K": 5.7e+19}, "fermi_level_below_the_valence_band_top_eV": {"300 K": [-0.02, -0.01, 0.06, 0.34], "600 K": [-0.04, -0.03, 0.04, 0.33], "900 K": [-0.06, -0.05, 0.01, 0.3]}, "conductivity_mass_in_electron_masses": {"300 K": [0.58, 0.59, 0.65, 1.2], "600 K": [0.69, 0.7, 0.74, 1.2], "900 K": [0.82, 0.82, 0.85, 1.3]}, "seebeck_mass_in_electron_masses": {"300 K": [0.95, 0.95, 0.91, 0.62], "600 K": [0.86, 0.86, 0.84, 0.77], "900 K": [0.83, 0.83, 0.82, 0.91]}, "highest_power_factor_over_relaxation_time_1e10_W_per_m_K2_s": {"300 K": 4.1, "600 K": 6.7, "900 K": 12}, "doping_at_that_power_factor_per_cm3": {"300 K": 1e+20, "600 K": 3e+20, "900 K": 1e+21}, "seebeck_coefficient_at_that_power_factor_microvolt_per_K": {"300 K": 83, "600 K": 78, "900 K": 75}, "gap_of_these_bands_eV": 0.0}, "ground_state": {"method": "r²SCAN", "program": "dft", "energy_above_hull_meV_per_atom": 0, "magnetic_order": "none"}, "notes_on_the_results": {"notes": ["The undoped crystal's own electrons and holes change the coefficient by 10 μV/K or more up to 10²⁰ per cm³ at 300 K, up to 10²⁰ at 600 K and up to 10²⁰ at 900 K, and the second set's often at heavier doping and lower temperature too. Those values, of which some even have their sign reversed, hang on the gap, and on giving electrons and holes the same relaxation time. r²SCAN can close a real gap. HSE06 gives these bands a gap of 0.16 eV.", "The bands have next to no gap or overlap, against a gap or overlap of under 0.05 eV without spin–orbit coupling. A narrow gap or an overlap can change much with the method, and these results with it.", "Within 0.3 eV of their top, the valence bands have maxima at the zone-boundary point k = (0.5, 0.5, 0) (2 valleys). Here k is in the reciprocal axes of the conventional cell. Valleys with a barrier of under 15 meV between them count as one.", "If the real crystal has a gap, even HSE06 may leave it too narrow or closed, since the structure was relaxed without one, which can move the bonds that set it.", "The highest power factor is sought among the dopings of 10¹⁷ to 10²¹ per cm³ that give the coefficient the carriers' own sign, and leave the Fermi level within 0.5 eV of the gap. At 900 K it is still rising at one of those limits. At 300, 600 and 900 K its coefficient is under 100 μV/K in size, so the carriers' own conduction of heat would leave a poor thermoelectric.", "The remaining notes are on the crystal's structure and ground state.", "The crystal's relaxation began in space group I-4m2 with 10 atoms in the primitive cell, and ended within 0.03 Å of the higher symmetry of space group I4/mmm.", "The ground state's bands, in r²SCAN, touch or overlap only slightly, and that functional can close a real gap."]}, "run_times": {"this_property": ["r²SCAN+SOC single point with band energies, 4 runs (10 atoms, 75 k-points): from 9 s (bands at 20 k-points) to 56 s (bands at 75 k-points) on 16 vCPUs, summing to 1.7 min.", "BoltzTraP2, band interpolation and Boltzmann transport (10 atoms, 8 bands, 196 irreducible k-points): 5 s on 4 vCPUs (Intel Xeon).", "BoltzTraP2, band interpolation and search for valleys (10 atoms, 8 bands, 196 irreducible k-points): 4 s on 4 vCPUs (Intel Xeon).", "Together these used 28 vCPU-minutes."]}}